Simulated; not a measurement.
{"formula": "Rb5Li6B11O22", "space_group": "C2", "property": "relaxed structure and ground state", "method": {"name": "revPBE+D3", "program": "dft", "in_general": "The crystal is relaxed with density functional theory in a plane-wave PAW code, using revPBE+D3, with spin. That is revPBE, a GGA functional, with the D3(BJ) correction for dispersion forces. DFT starts from a learned potential's guess (PET-MAD or PET-OMat) where that lies near the starting structure, and from the starting structure too where the guess goes far. A few collinear magnetic orders are tried wherever a moment survives, and the relaxation keeps the starting symmetry unless such an order lowers it. All this is at 0 K, for perfectly ordered crystals, without zero-point energy, spin–orbit coupling or a Hubbard U."}, "structure": {"cell": {"a": 11.715, "b": 7.12, "c": 13.868, "beta": 107}, "sites": [["Rb", "2a", 0, 0, 0], ["Rb", "4c", 0.176, 0.1679, 0.7871], ["Rb", "4c", 0.2009, 0.3681, 0.4117], ["Li", "4c", 0.0814, 0.5441, 0.5947], ["Li", "4c", 0.2029, 0.3325, 0.0446], ["Li", "4c", 0.2273, 0.6942, 0.7681], ["B", "2b", 0, 0.1683, 0.5], ["B", "4c", 0.0056, 0.8727, 0.4096], ["B", "4c", 0.0139, 0.7354, 0.7651], ["B", "4c", 0.047, 0.4374, 0.1631], ["B", "4c", 0.1467, 0.5831, 0.9262], ["B", "4c", 0.1568, 0.9268, 0.3164], ["O", "2b", 0, 0.3582, 0.5], ["O", "2b", 0, 0.7652, 0.5], ["O", "4c", 0.0452, 0.0651, 0.5895], ["O", "4c", 0.0495, 0.5508, 0.2455], ["O", "4c", 0.0634, 0.4349, 0.9166], ["O", "4c", 0.0643, 0.7684, 0.681], ["O", "4c", 0.0691, 0.8836, 0.2254], ["O", "4c", 0.1195, 0.7328, 0.8583], ["O", "4c", 0.1311, 0.8917, 0.4071], ["O", "4c", 0.1388, 0.3306, 0.1582], ["O", "4c", 0.2366, 0.4982, 0.6829], ["O", "4c", 0.2493, 0.0783, 0.0007]], "relaxed_in": "revPBE+D3", "starting_structure": "a measured one from the Crystallography Open Database", "before_relaxation": {"space_group": "C2", "cell": {"a": 11.625, "b": 7.101, "c": 13.744, "beta": 106.87}, "sites": [["Rb", "2a", 0, 0, 0], ["Rb", "4c", 0.1758, 0.1466, 0.7871], ["Rb", "4c", 0.2034, 0.3501, 0.4114], ["Li", "4c", 0.0799, 0.5226, 0.5963], ["Li", "4c", 0.2077, 0.3151, 0.0458], ["Li", "4c", 0.2266, 0.6755, 0.7673], ["B", "2b", 0, 0.1541, 0.5], ["B", "4c", 0.0058, 0.8561, 0.4099], ["B", "4c", 0.0134, 0.7168, 0.7655], ["B", "4c", 0.048, 0.4195, 0.1646], ["B", "4c", 0.1471, 0.5635, 0.9269], ["B", "4c", 0.1573, 0.9113, 0.3168], ["O", "2b", 0, 0.3392, 0.5], ["O", "2b", 0, 0.7504, 0.5], ["O", "4c", 0.0457, 0.0479, 0.5894], ["O", "4c", 0.0498, 0.5354, 0.2453], ["O", "4c", 0.0629, 0.416, 0.9139], ["O", "4c", 0.0642, 0.7543, 0.6813], ["O", "4c", 0.0698, 0.8657, 0.225], ["O", "4c", 0.1184, 0.7156, 0.8587], ["O", "4c", 0.1306, 0.8768, 0.4061], ["O", "4c", 0.14, 0.3174, 0.1591], ["O", "4c", 0.2362, 0.4804, 0.6836], ["O", "4c", 0.2495, 0.0596, 0.0011]]}}, "values": {"volume_Å3_per_atom": 12.57, "density_g_per_cm3": 2.82, "formation_energy_eV_per_atom": -2.305, "band_gap_eV": 4.68, "least_direct_gap_eV": 4.82, "magnetic_order": "none"}, "measured": ["Measured at 153 K: a = 11.625 Å, b = 7.101 Å, c = 13.744 Å and β = 106.87° (Yang et al., Crystal Growth & Design, 2011; COD 4500907). The relaxed volume is 1.9% larger. In the measured cell, the relaxed fractional coordinates put every atom within 0.13 Å of its measured place."], "notes_on_the_results": {"notes": ["Relaxed Rb₅Li₆B₁₁O₂₂: space group C2, 44 atoms in the primitive cell, 12.57 Å³ per atom, 2.82 g/cm³", "Neighbours: Rb1 has 10 O at 2.97 to 3.46 Å and 2 Li at 3.28 Å. Rb2 has 10 O at 2.82 to 3.48 Å and 2 Li at 3.35 and 3.45 Å [1 more O at 3.73 Å]. Rb3 has 9 O at 2.71 to 3.49 Å and 1 Li at 3.11 Å [1 more O at 3.60 Å]. Li1 has 4 O at 1.90 to 2.09 Å [LiO₄, with angles of 71 to 146°]. Li2 has 5 O at 1.93 to 2.24 Å. Li3 has 4 O at 1.85 to 2.04 Å [LiO₄, with angles of 72 to 134°]. B1, B4, B5 and B6 have 3 O at 1.33 to 1.43 Å. B2 and B3 have 4 O at 1.47 to 1.51 Å. O1, O11 and O12 have 1 B at 1.34 to 1.35 Å, 2 Li at 1.85 to 2.03 Å and 2 Rb at 2.90 to 3.12 Å. O2 and O6 have 2 B at 1.47 to 1.49 Å (118 to 120° apart) and 2 Li at 2.01 to 2.09 Å. O3, O4 and O9 have 2 B at 1.39 to 1.50 Å (116 to 123° apart) and 2 Rb (1 at 2.71 to 2.82 and 1 at 3.29 to 3.49 Å). O5 has 2 B at 1.42 and 1.43 Å (120° apart), 1 Li at 2.16 Å and 2 Rb at 3.16 and 3.46 Å. O7 has 2 B at 1.41 and 1.47 Å (114° apart) and 3 Rb (1 at 3.10, 1 at 3.41 and 1 at 3.48 Å). O8 has 2 B at 1.40 and 1.51 Å (124° apart), 2 Li at 2.04 and 2.24 Å and 2 Rb at 3.32 and 3.38 Å. O10 has 1 B at 1.33 Å, 2 Li at 1.87 and 1.93 Å and 3 Rb (1 at 3.18, 1 at 3.30 and 1 at 3.39 Å). The shortest Li–B distance is 2.38 Å, Li–Li 2.67 Å and Rb–B 3.28 Å.", "Formation energy: −2.305 eV per atom, from bcc Rb (space group Im-3m), bcc Li (space group Im-3m), α-rhombohedral B (space group R-3m) and O₂ molecules.", "Magnetism: no moments survive from a start with parallel spins.", "Band gap (revPBE+D3): 4.68 eV, indirect, from a point near k = (0, 0.67, 0) to Γ. The least direct gap is 4.82 eV, at Γ. Here k is in the reciprocal axes of the conventional cell."]}, "run_times": {"this_calculation": ["The learned potential PET-MAD, first guess at the structure, which DFT may not use (44 atoms): 37 s on 4 vCPUs (Intel Xeon).", "revPBE+D3 single point, 2 runs (44 atoms): 11 s (24 k-points, spin-polarised) and 34 s (72 k-points) on 16 vCPUs.", "revPBE+D3 relaxation (44 atoms, 24 k-points, 7 steps): 21 s on 16 vCPUs (Intel Xeon).", "revPBE+D3 single point with band energies, 2 runs (44 atoms, 24 k-points): 16 s (bands at 15 k-points) and 29 s (bands at 53 k-points) on 16 vCPUs (AMD EPYC).", "s-dftd3, D3 dispersion energies at several volumes (44 atoms): 2 s on 4 vCPUs (Intel Xeon).", "Together these used 32 vCPU-minutes."]}}